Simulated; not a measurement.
{"formula": "InSbTe3", "space_group": "Pnma", "property": "electric field gradients and quadrupole couplings", "method": {"name": "r²SCAN+rVV10", "program": "dft", "known_error": "In our tests on 74 crystals, 83 quadrupole couplings of various elements lay typically 10% from the measured ones, and within 25% four times in five, though small ones can be far off."}, "notes": ["The gradients are for atoms at rest. Vzz is the tensor's principal value of largest size. A coupling is the size of eQVzz/h, for the isotope's tabulated quadrupole moment Q (Stone, IAEA, INDC(NDS)-0833, 2021). A site's number counts its element's sites in the structure's order.", "Spin–orbit coupling is left out, which can move the gradients at and beside In, Sb and Te. In our tests it moved some heavy elements' by next to nothing, and Bi's in Bi₂Se₃ by over half.", "The remaining notes are on the crystal's structure and ground state.", "Without spin–orbit coupling, a narrow gap in r²SCAN+rVV10 of a compound of Sb, Te, Hg or Tl can be too wide as well as too narrow."], "values": {"sites": {"In": {"Vzz_1e21_V_per_m2": -10.3, "asymmetry": 0.38, "isotope": "115In", "quadrupole_coupling_size_MHz": 193, "highest_NQR_line_MHz": 31.8}, "Sb": {"Vzz_1e21_V_per_m2": -17.2, "asymmetry": 0.12, "Vzz_axis": "towards a neighbouring Te", "isotope": "121Sb", "quadrupole_coupling_size_MHz": 226, "highest_NQR_line_MHz": 67.7}, "Te1": {"Vzz_1e21_V_per_m2": -11.4, "asymmetry": 0.72}, "Te2": {"Vzz_1e21_V_per_m2": 36.0, "asymmetry": 0.03}, "Te3": {"Vzz_1e21_V_per_m2": 20.7, "asymmetry": 0.16}}}, "structure": {"cell": {"a": 10.872, "b": 4.399, "c": 14.585}, "sites": [["In", "4c", 0.1014, 0.25, 0.0734], ["Sb", "4c", 0.0293, 0.25, 0.6233], ["Te", "4c", 0.0568, 0.25, 0.8817], ["Te", "4c", 0.1469, 0.25, 0.4532], ["Te", "4c", 0.2929, 0.25, 0.1949]], "relaxed_in": "r²SCAN+rVV10", "starting_structure": "a guess, made by putting other elements into another crystal's structure, and relaxing or resizing it with learned potentials"}, "ground_state": {"method": "r²SCAN+rVV10", "program": "dft", "energy_above_hull_meV_per_atom": 36, "magnetic_order": "none"}, "notes_on_the_results": {"notes": ["Among the atoms of Sb, Vzz lies along 2 different directions.", "By Löwdin's projections, Sb's p orbital along the axis of Vzz holds 0.98 electrons, and the two across it 0.89 each on average. These counts move charge from anions to cations, so they compare only between sites with like neighbours, and to about 0.03 electron. In our tests an imbalance of under 0.2 electron followed the gradient poorly."]}, "run_times": {"this_property": ["r²SCAN+rVV10 single point with electric field gradients (20 atoms, 60 k-points): 18 s on 16 vCPUs (AMD EPYC).", "r²SCAN+rVV10 single point (20 atoms, 60 k-points): 34 s on 16 vCPUs (AMD EPYC).", "Together these used 14 vCPU-minutes."]}}